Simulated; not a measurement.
{"formula": "EuAcAl3O7", "space_group": "P2_1", "property": "electric field gradients and quadrupole couplings", "method": {"name": "r²SCAN", "program": "dft", "known_error": "In our tests on 74 crystals, none a known magnet or with a U, 83 quadrupole couplings lay typically 10% from the measured ones, but small ones can be far off, and in four salts with nearly degenerate d orbitals Fe's Mössbauer splittings were mostly 1.6 to 3 times too large."}, "notes": ["The gradients are for atoms at rest. Vzz is the tensor's principal value of largest size. A coupling is the size of eQVzz/h, for the isotope's tabulated quadrupole moment Q (Stone, IAEA, INDC(NDS)-0833, 2021). A site's number counts its element's sites in the structure's order.", "Spin–orbit coupling is left out, which can move the gradients at and beside Eu. In our tests it moved some heavy elements' by next to nothing, and Bi's in Bi₂Se₃ by over half.", "We haven't compared a gradient at Eu with measurement, so the known error doesn't cover it.", "We haven't compared a gradient at Ac with measurement, so the known error doesn't cover it.", "The gradients are those of the magnetic state, whose order, uneven filling of the orbitals or slight distortion can give a site a gradient or an asymmetry that the structure's symmetry forbids. Where it makes a site's atoms differ, the largest is given. An NQR line leaves out the hyperfine field of that order, which would split it.", "The remaining notes are on the crystal's structure and ground state.", "r²SCAN can make the volume of a compound of divalent Eu 5% too small.", "r²SCAN puts europium's filled 4f states too high, so the real gap may be much wider than r²SCAN's.", "r²SCAN can choose the wrong magnetic order, or give one to a crystal that really has none."], "caution": "Some of these results are doubtful; see the notes after them.", "structure": {"cell": {"a": 5.302, "b": 7.955, "c": 7.944, "beta": 90.35}, "sites": [["Eu", "2a", 0.0132, 0, 0.4185], ["Al", "2a", 0.4628, 0.4797, 0.8874], ["Al", "2a", 0.4653, 0.1943, 0.6025], ["Al", "2a", 0.4998, 0.3368, 0.2458], ["Ac", "2a", 0.0055, 0.6751, 0.0943], ["O", "2a", 0.2078, 0.6925, 0.3863], ["O", "2a", 0.2103, 0.9738, 0.1045], ["O", "2a", 0.3099, 0.4155, 0.0775], ["O", "2a", 0.3171, 0.675, 0.8451], ["O", "2a", 0.3177, 0.0058, 0.6746], ["O", "2a", 0.3235, 0.2444, 0.4078], ["O", "2a", 0.332, 0.342, 0.7405]], "relaxed_in": "r²SCAN", "starting_structure": "a guess, made by putting other elements into another crystal's structure, and relaxing or resizing it with learned potentials"}, "values": {"sites": {"Eu": {"Vzz_1e21_V_per_m2": -15.5, "asymmetry": 0.59, "isotope": "151Eu", "quadrupole_coupling_size_MHz": 338, "highest_NQR_line_MHz": 95.7}, "Al1": {"Vzz_1e21_V_per_m2": -1.74, "asymmetry": 0.61, "Vzz_axis": "towards a neighbouring O", "isotope": "27Al", "quadrupole_coupling_size_MHz": 6.17, "highest_NQR_line_MHz": 1.74}, "Al2": {"Vzz_1e21_V_per_m2": -1.77, "asymmetry": 0.57, "Vzz_axis": "towards a neighbouring O", "isotope": "27Al", "quadrupole_coupling_size_MHz": 6.26, "highest_NQR_line_MHz": 1.78}, "Al3": {"Vzz_1e21_V_per_m2": 1.29, "asymmetry": 0.18, "Vzz_axis": "at 71° to its shortest bond (to O)", "isotope": "27Al", "quadrupole_coupling_size_MHz": 4.59, "highest_NQR_line_MHz": 1.37}, "Ac": {"Vzz_1e21_V_per_m2": -35.8, "asymmetry": 0.18}, "O1": {"Vzz_1e21_V_per_m2": 1.66, "asymmetry": 0.48, "isotope": "17O", "quadrupole_coupling_size_MHz": 1.03, "highest_NQR_line_MHz": 0.296}, "O2": {"Vzz_1e21_V_per_m2": 2.09, "asymmetry": 0.35, "isotope": "17O", "quadrupole_coupling_size_MHz": 1.29, "highest_NQR_line_MHz": 0.38}, "O3": {"Vzz_1e21_V_per_m2": 2.1, "asymmetry": 0.97, "isotope": "17O", "quadrupole_coupling_size_MHz": 1.3, "highest_NQR_line_MHz": 0.346}, "O4": {"Vzz_1e21_V_per_m2": 2.22, "asymmetry": 0.87, "isotope": "17O", "quadrupole_coupling_size_MHz": 1.38, "highest_NQR_line_MHz": 0.372}, "O5": {"Vzz_1e21_V_per_m2": 2.23, "asymmetry": 0.83, "isotope": "17O", "quadrupole_coupling_size_MHz": 1.38, "highest_NQR_line_MHz": 0.376}, "O6": {"Vzz_1e21_V_per_m2": 2.39, "asymmetry": 0.81, "isotope": "17O", "quadrupole_coupling_size_MHz": 1.48, "highest_NQR_line_MHz": 0.404}, "O7": {"Vzz_1e21_V_per_m2": 1.54, "asymmetry": 0.91, "isotope": "17O", "quadrupole_coupling_size_MHz": 0.956, "highest_NQR_line_MHz": 0.257}}}, "ground_state": {"method": "r²SCAN", "program": "dft", "energy_above_hull_meV_per_atom": 0, "magnetic_order": "ferromagnetic", "kind_of_order_is_decided_in_this_method": false}, "notes_on_the_results": {"notes": ["By Löwdin's projections, Al1's p orbital along the axis of Vzz holds 0.44 electrons, and the two across it 0.40 each on average; Al2's p orbital along the axis of Vzz holds 0.43 electrons, and the two across it 0.41 each on average; Al3's p orbital along the axis of Vzz holds 0.39 electrons, and the two across it 0.41 each on average. These counts move charge from anions to cations, so they compare only between sites with like neighbours, and to about 0.03 electron. In our tests an imbalance of under 0.2 electron followed the gradient poorly.", "Where the asymmetry is near 1, Vzz's sign and axis say little.", "The remaining notes are on the crystal's structure and ground state.", "The magnetic order is undecided, since the lowest states are too close to rank with confidence."]}, "run_times": {"this_property": ["r²SCAN single point with electric field gradients, 2 runs (24 atoms, spin-polarised): 3.5 min (280 k-points) and 8.1 min (540 k-points) on 16 vCPUs (Intel Xeon).", "r²SCAN single point (24 atoms, 280 k-points, spin-polarised): 5.3 min on 16 vCPUs (Intel Xeon).", "Together these used 4.5 vCPU-hours."]}}